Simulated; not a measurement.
{"formula": "Cs2SnI2Cl2", "space_group": "I4/mmm", "property": "electronic permittivity and Born charges", "method": {"name": "HSE06 perturbation theory, with the ions held, on the structure from r²SCAN+rVV10", "program": "dft", "known_error": "In our tests of HSE06 on 19 crystals without moments, the electronic permittivity was typically 2% from the measured one, and at worst 35% too low."}, "notes": ["Those differ slightly, which adds to the error of any difference between the runs, and can by itself fail a check.", "The indices and the reflectance, at normal incidence, hold well below the gap and above the vibrations, and the polarisability is by Clausius and Mossotti's relation. A single permittivity is a mean over directions, and the single index and the reflectance follow from the mean electronic permittivity. The principal indices are listed lowest first, and the birefringence is their spread.", "Tensors have x along a and y in the plane of a and b, and a Born tensor is that of the atom at its site's listed position, with a row for each direction of the field.", "The values leave out spin–orbit coupling.", "The remaining notes are on the crystal's structure and ground state.", "The gap of a halide in r²SCAN+rVV10 is typically 25 to 35% too narrow, by our tests.", "With spin–orbit coupling a gap in r²SCAN+rVV10 is usually too narrow, so it needn't be nearer the real one than the gap without."], "caution": "Some of these results are doubtful; see the notes after them.", "structure": {"cell": {"a": 5.555, "c": 18.804}, "sites": [["Cs", "4e", 0, 0, 0.3711], ["Sn", "2a", 0, 0, 0], ["I", "4e", 0, 0, 0.1681], ["Cl", "4c", 0, 0.5, 0]], "relaxed_in": "r²SCAN+rVV10", "starting_structure": "a calculated one from the Open Quantum Materials Database"}, "values": {"electronic_permittivity": 3.9, "refractive_index": 1.98, "principal_refractive_indices": [1.969, 1.979, 1.979], "birefringence": 0.01, "reflectance_below_the_gap": 0.108, "electronic_polarisability_Å3_per_formula_unit": 34.1, "electronic_permittivity_tensor": [[3.92, 0, 0], [0, 3.92, 0], [0, 0, 3.88]], "born_charges_e": [{"site": "Cs", "mean": 1.3, "tensor": [[1.31, 0, 0], [0, 1.31, 0], [0, 0, 1.29]]}, {"site": "Sn", "mean": 4.16, "tensor": [[4.33, 0, 0], [0, 4.33, 0], [0, 0, 3.82]]}, {"site": "I", "mean": -1.41, "tensor": [[-0.85, 0, 0], [0, -0.85, 0], [0, 0, -2.52]]}, {"site": "Cl", "mean": -1.97, "tensor": [[-0.68, 0, 0], [0, -4.56, 0], [0, 0, -0.68]]}]}, "ground_state": {"method": "r²SCAN+rVV10", "program": "dft", "energy_above_hull_meV_per_atom": 0, "magnetic_order": "none"}, "notes_on_the_results": {"notes": ["The field's k-mesh was a little too coarse. So HSE06's response is corrected by two thirds of the change that r²SCAN shows from that mesh to a converged one, since HSE06's electronic permittivity changed by about that share in our tests. Uncorrected, the mean electronic permittivity is 3.85.", "The structure's stability wasn't tested in HSE06. In r²SCAN+rVV10 a vibration at Γ is imaginary, at 27i cm⁻¹."]}, "run_times": {"this_property": ["HSE06 single point (7 atoms, 25 k-points): 12 s on 16 vCPUs (AMD EPYC).", "HSE06 DFPT permittivity and Born charges with their ground state (7 atoms, 25 k-points): 4.0 min on 32 vCPUs (AMD EPYC).", "r²SCAN DFPT permittivity and Born charges with their ground state (7 atoms, 25 k-points): 75 s on 4 vCPUs (AMD EPYC).", "r²SCAN DFPT permittivity and Born charges with their ground state (7 atoms, 75 k-points, 200-point k-mesh for the density and further k-points of its own for the field's response): 26 s on 16 vCPUs (AMD EPYC).", "Together these used 2.4 vCPU-hours."]}}